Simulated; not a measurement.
{"formula": "BaIrO3", "space_group": "Pm-3m", "property": "sound speeds, the Debye temperature, and rough estimates of the thermal conductivity", "method": {"name": "Christoffel's equation for sound, starting from the crystal as relaxed in MS2", "program": "VASP 6.6.1", "run_in": "MS2", "by_quantity": ["Debye temperature, longitudinal speed of sound, transverse speed of sound: MS2, from the elastic constants"], "in_general": "The elastic constants, from strained cells in the ground state's own method, give the speeds and the Debye temperature. Cahill's model gives the conductivity of a glass, and Slack's formula a rough one for the crystal, with no scattering calculated and the anharmonicity guessed from Poisson's ratio. In our test on 51 measured crystals, with r²SCAN's elastic constants, Slack's was typically off by a factor of 2.6, either way. The ground state's own program gives the stresses. Our own scripts fit the elastic constants to them, and apply the published formulas."}, "values": {"longitudinal_sound_speed_of_a_polycrystal_in_km/s": 5.46, "shear_sound_speed_of_a_polycrystal_in_km/s": 2.88, "Debye_mean_of_the_sound_speeds_in_km/s": 3.22, "highest_sound_speed_in_any_direction_in_km/s": 5.49, "lowest_sound_speed_in_any_direction_in_km/s": 2.85, "acoustic_impedance_of_a_polycrystal_in_MRayl": 52.8, "Debye_temperature_from_the_elastic_constants_in_K": 408, "least_lattice_thermal_conductivity_at_300_K_by_Cahill's_model_in_W/(m_K)": 0.99, "lattice_thermal_conductivity_at_300_K_by_Slack's_formula_in_W/(m_K)": null}, "structure": {"cell": {"a": 4.018}, "sites": [["Ba", "1a", 0, 0, 0], ["Ir", "1b", 0.5, 0.5, 0.5], ["O", "3c", 0, 0.5, 0.5]], "relaxed_in": "MS2", "starting_structure": "a calculated one from the Materials Project"}, "notes_on_the_results": {"notes": ["Sound, from the elastic constants by VASP's MS2: in a polycrystal 5.46 km/s lengthwise and 2.88 in shear, from a bulk modulus of 182 GPa, a shear modulus of 80.1 GPa and a density of 9.67 g/cm³. Its acoustic impedance is 52.8 MRayl.", "The three waves' speeds in km/s are 5.49, 2.85 and 2.85 along a. Over all directions they range from 2.85 to 5.49.", "Debye temperature: 408 K, from a mean speed of 3.22 km/s, which is over the single crystal's directions and weights the slowest waves most.", "Cahill's model gives 0.99 W/(m K) at 300 K for the conductivity that its lattice would have as a glass, which is roughly the least that it could have.", "In MS2 it is a metal, whose electrons carry and scatter heat, so Slack's estimate is left out."]}, "run_times": {"this_calculation": ["The learned potential PET-OMat, finite-difference Hessian to precondition DFT's relaxation, 2 runs (5 atoms): 1 s each on 4 vCPUs (AMD EPYC).", "VASP, MS2 relaxation in a fixed cell for the elastic constants, 2 runs (5 atoms, 17×17×17 k-mesh, 1 step): 5.8 to 6.2 min each on 16 vCPUs (AMD EPYC).", "Together these used 3.2 vCPU-hours."]}}